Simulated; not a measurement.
{"formula": "Li3SnV4O12", "space_group": "P1", "property": "electric field gradients and quadrupole couplings", "method": {"name": "r²SCAN+U (U = 1 eV on V)", "program": "dft", "known_error": "In our tests on 74 crystals, none a known magnet or with a U, 83 quadrupole couplings lay typically 10% from the measured ones, but small ones can be far off, and in four salts with nearly degenerate d orbitals Fe's Mössbauer splittings were mostly 1.6 to 3 times too large."}, "notes": ["The gradients are for atoms at rest. Vzz is the tensor's principal value of largest size. A coupling is the size of eQVzz/h, for the isotope's tabulated quadrupole moment Q (Stone, IAEA, INDC(NDS)-0833, 2021). A site's number counts its element's sites in the structure's order.", "Spin–orbit coupling is left out, which can move the gradients at and beside Sn. In our tests it moved some heavy elements' by next to nothing, and Bi's in Bi₂Se₃ by over half.", "The gradients are those of the magnetic state, whose order, uneven filling of the orbitals or slight distortion can give a site a gradient or an asymmetry that the structure's symmetry forbids. Where it makes a site's atoms differ, the largest is given. An NQR line leaves out the hyperfine field of that order, which would split it.", "The remaining notes are on the crystal's structure and ground state.", "r²SCAN+U can choose the wrong magnetic order, or give one to a crystal that really has none.", "A U can give moments to a compound with one d electron that really has none, as it does the metal SrVO₃, and VO₂, whose ions really pair."], "caution": "Some of these results are doubtful; see the notes after them.", "structure": {"cell": {"a": 5.059, "b": 5.401, "c": 7.284, "alpha": 84.9, "beta": 89.52, "gamma": 89.54}, "sites": [["Li", "1a", 0, 0, 0], ["Li", "1a", 0.0041, 0.0019, 0.4993], ["Li", "1a", 0.4875, 0.4782, 0.4984], ["Sn", "1a", 0.4983, 0.4848, 0.9986], ["V", "1a", 0.0115, 0.576, 0.7713], ["V", "1a", 0.4732, 0.0351, 0.3023], ["V", "1a", 0.5201, 0.0648, 0.7801], ["V", "1a", 0.9785, 0.5527, 0.2981], ["O", "1a", 0.1126, 0.6086, 0.5467], ["O", "1a", 0.1874, 0.9068, 0.2444], ["O", "1a", 0.2013, 0.2911, 0.866], ["O", "1a", 0.3009, 0.7799, 0.8702], ["O", "1a", 0.3209, 0.4146, 0.2443], ["O", "1a", 0.381, 0.0987, 0.5359], ["O", "1a", 0.6135, 0.1117, 0.0585], ["O", "1a", 0.677, 0.4081, 0.7468], ["O", "1a", 0.6817, 0.7888, 0.3568], ["O", "1a", 0.8024, 0.9088, 0.7379], ["O", "1a", 0.8166, 0.2927, 0.364], ["O", "1a", 0.8655, 0.6105, 0.0452]], "relaxed_in": "r²SCAN+U (U = 1 eV on V)", "starting_structure": "a calculated one from the Alexandria database"}, "values": {"sites": {"Li1": {"Vzz_1e21_V_per_m2": 0.1, "asymmetry": 0.75, "isotope": "7Li", "quadrupole_coupling_size_MHz": 0.097, "highest_NQR_line_MHz": 0.053}, "Li2": {"Vzz_1e21_V_per_m2": 0.068, "asymmetry": 0.64, "isotope": "7Li", "quadrupole_coupling_size_MHz": 0.066, "highest_NQR_line_MHz": 0.035}, "Li3": {"Vzz_1e21_V_per_m2": -0.106, "asymmetry": 0.33, "isotope": "7Li", "quadrupole_coupling_size_MHz": 0.103, "highest_NQR_line_MHz": 0.052}, "Sn": {"Vzz_1e21_V_per_m2": 5.66, "asymmetry": 0.59}, "V1": {"Vzz_1e21_V_per_m2": 5.68, "asymmetry": 0.06, "Vzz_axis": "towards a neighbouring O", "isotope": "51V", "quadrupole_coupling_size_MHz": 7.14, "highest_NQR_line_MHz": 1.53}, "V2": {"Vzz_1e21_V_per_m2": 4.43, "asymmetry": 0.79, "Vzz_axis": "at 41° to its shortest bond (to O)", "isotope": "51V", "quadrupole_coupling_size_MHz": 5.57, "highest_NQR_line_MHz": 1.11}, "V3": {"Vzz_1e21_V_per_m2": 4.58, "asymmetry": 0.38, "Vzz_axis": "at 13° to its shortest bond (to O)", "isotope": "51V", "quadrupole_coupling_size_MHz": 5.76, "highest_NQR_line_MHz": 1.22}, "V4": {"Vzz_1e21_V_per_m2": 6.41, "asymmetry": 0.23, "Vzz_axis": "towards a neighbouring O", "isotope": "51V", "quadrupole_coupling_size_MHz": 8.06, "highest_NQR_line_MHz": 1.72}, "O1": {"Vzz_1e21_V_per_m2": 2.15, "asymmetry": 0.65, "isotope": "17O", "quadrupole_coupling_size_MHz": 1.33, "highest_NQR_line_MHz": 0.373}, "O2": {"Vzz_1e21_V_per_m2": 2.48, "asymmetry": 0.08, "isotope": "17O", "quadrupole_coupling_size_MHz": 1.53, "highest_NQR_line_MHz": 0.459}, "O3": {"Vzz_1e21_V_per_m2": -4.01, "asymmetry": 0.6, "isotope": "17O", "quadrupole_coupling_size_MHz": 2.48, "highest_NQR_line_MHz": 0.701}, "O4": {"Vzz_1e21_V_per_m2": -6.77, "asymmetry": 0.44, "isotope": "17O", "quadrupole_coupling_size_MHz": 4.19, "highest_NQR_line_MHz": 1.21}, "O5": {"Vzz_1e21_V_per_m2": -7.26, "asymmetry": 0.41, "isotope": "17O", "quadrupole_coupling_size_MHz": 4.49, "highest_NQR_line_MHz": 1.31}, "O6": {"Vzz_1e21_V_per_m2": 5.32, "asymmetry": 0.34, "isotope": "17O", "quadrupole_coupling_size_MHz": 3.29, "highest_NQR_line_MHz": 0.966}, "O7": {"Vzz_1e21_V_per_m2": -5.05, "asymmetry": 0.74, "isotope": "17O", "quadrupole_coupling_size_MHz": 3.13, "highest_NQR_line_MHz": 0.863}, "O8": {"Vzz_1e21_V_per_m2": -5.27, "asymmetry": 0.41, "isotope": "17O", "quadrupole_coupling_size_MHz": 3.26, "highest_NQR_line_MHz": 0.948}, "O9": {"Vzz_1e21_V_per_m2": 3.12, "asymmetry": 0.21, "isotope": "17O", "quadrupole_coupling_size_MHz": 1.93, "highest_NQR_line_MHz": 0.574}, "O10": {"Vzz_1e21_V_per_m2": 1.66, "asymmetry": 0.59, "isotope": "17O", "quadrupole_coupling_size_MHz": 1.02, "highest_NQR_line_MHz": 0.29}, "O11": {"Vzz_1e21_V_per_m2": -1.19, "asymmetry": 0.99, "isotope": "17O", "quadrupole_coupling_size_MHz": 0.739, "highest_NQR_line_MHz": 0.196}, "O12": {"Vzz_1e21_V_per_m2": -6.97, "asymmetry": 0.64, "isotope": "17O", "quadrupole_coupling_size_MHz": 4.32, "highest_NQR_line_MHz": 1.21}}}, "ground_state": {"method": "r²SCAN+U", "program": "dft", "energy_above_hull_meV_per_atom": 67, "magnetic_order": "ferromagnetic"}, "notes_on_the_results": {"notes": ["By Löwdin's projections, V1's d orbitals hold 3.18 electrons, and dxy + dx²−y² − (dxz + dyz)/2 − dz² is +0.50, with z along the axis of Vzz; V3's d orbitals hold 3.18 electrons, and dxy + dx²−y² − (dxz + dyz)/2 − dz² is +0.47, with z along the axis of Vzz; V4's d orbitals hold 3.20 electrons, and dxy + dx²−y² − (dxz + dyz)/2 − dz² is +0.44, with z along the axis of Vzz. These counts move charge from anions to cations, so they compare only between sites with like neighbours, and to about 0.03 electron. A positive imbalance makes Vzz more positive, but uneven p orbitals, which aren't counted, often outweigh it.", "Where the asymmetry is near 1, Vzz's sign and axis say little.", "The remaining notes are on the crystal's structure and ground state.", "The electrons with a U may settle in several states, and this is the lowest that a search found in this cell."]}, "run_times": {"this_property": ["r²SCAN+U single point with electric field gradients (20 atoms, 192 k-points, spin-polarised): 2.2 min on 16 vCPUs (Intel Xeon).", "r²SCAN+U single point (20 atoms, 192 k-points, spin-polarised): 87 s on 16 vCPUs (Intel Xeon).", "Together these used 58 vCPU-minutes."]}}